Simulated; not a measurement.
{"formula": "CoC34O4", "space_group": "R-3m", "property": "effective masses", "method": {"name": "r²SCAN+rVV10 without spin–orbit coupling or phonons, as the bare bands' conductivity masses, averaged over each edge's carriers at 300 K", "program": "The DFT code and BoltzTraP2 26.3.1", "known_error": "We have no test on crystals of molecules or on bands as narrow as its electrons', whose masses depend strongly on the functional, and whose real carriers often hop as small polarons."}, "notes": ["A carrier's mass is the harmonic mean over directions.", "The distance to the next band is the least at one k-point, among the states within 0.1 eV of the edge.", "Coordinates of k are in the reciprocal axes of the conventional cell."], "structure": {"cell": {"a": 12.035, "c": 21.381}, "sites": [["Co", "6c", 0, 0, 0.0628], ["C", "6c", 0, 0, 0.1445], ["C", "18h", 0.0852, 0.9148, 0.9428], ["C", "18h", 0.1431, 0.8569, 0.588], ["C", "18h", 0.1672, 0.8328, 0.5273], ["C", "36i", 0.0015, 0.1184, 0.3486], ["C", "36i", 0.0137, 0.2216, 0.6122], ["C", "36i", 0.0138, 0.4095, 0.155], ["C", "36i", 0.0389, 0.4593, 0.0919], ["O", "6c", 0, 0, 0.1979], ["O", "18h", 0.14, 0.86, 0.9416]], "relaxed_in": "r²SCAN+rVV10", "starting_structure": "a measured one from the Crystallography Open Database"}, "values": {"electron_mass_mₑ": 3.4, "electron_masses_by_direction_mₑ": {"in the ab plane": 3.5, "along c": 3.2}, "electron_density_of_states_mass_mₑ": 5.4, "effective_density_of_conduction_states_at_300_K_per_cm3": 3.1e+20, "conduction_bottom_at": "zone-boundary point k = (0, 0.5, 1)", "distance_to_the_next_conduction_band_eV": 0.0, "hole_mass_mₑ": 1.3, "hole_masses_by_direction_mₑ": {"in the ab plane": 1.6, "along c": 0.9}, "hole_density_of_states_mass_mₑ": 2.2, "effective_density_of_valence_states_at_300_K_per_cm3": 8.3e+19, "valence_top_at": "zone-boundary point k = (0, 0, 1.5)", "distance_to_the_next_valence_band_eV": 0.02}, "ground_state": {"method": "r²SCAN+rVV10", "program": "dft", "energy_above_hull_meV_per_atom": 407, "magnetic_order": "none"}, "notes_on_the_results": {"notes": ["The remaining notes are on the crystal's structure and ground state.", "In an intermetallic compound, boride, carbide or silicide of a transition metal, the gap in r²SCAN+rVV10 can be too wide as well as too narrow."]}, "run_times": {"this_property": ["r²SCAN+rVV10 single point with band energies, 5 runs (78 atoms, 3×3×3 k-mesh): from 17 s (bands at 14 k-points) to 2.5 min (bands at 320 k-points) on 16 vCPUs (Intel Xeon), summing to 7.9 min.", "BoltzTraP2, band interpolation and Boltzmann transport (78 atoms, 9 bands, 266 irreducible k-points): 4 s on 4 vCPUs (AMD EPYC).", "Together these used 2.1 vCPU-hours."]}}